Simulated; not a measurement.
{"formula": "Ti3Sn", "space_group": "Pmmn", "property": "plasma frequency and Fermi velocity", "method": {"name": "r²SCAN", "program": "The DFT code and BoltzTraP2 26.3.1", "known_error": "In our tests on 28 metals, its plasma frequencies missed the measured ones by 13% in the median and were mostly too high, most of all in the magnets Fe and FeSn, at 1.7 and 2.6 times the measured."}, "notes": ["BoltzTraP2 interpolated the bands from 250 irreducible k-points. The sums over the Fermi surface are at 300 K, without spin–orbit coupling. The plasma frequency is Drude's, unscreened. All electrons are taken to have one mean free path λ, which isn't calculated. Correlations that make electrons heavier are left out.", "These are the figures of the magnetic order that is given, and can change much with that order.", "The remaining notes are on the crystal's structure and ground state.", "r²SCAN can give a metal moments that are too large, or that the real one lacks, and can choose the wrong order."], "caution": "The crystal's structure or ground state is in some doubt; see the notes after the results.", "structure": {"origin_choice": 2, "cell": {"a": 4.759, "b": 5.755, "c": 5.279}, "sites": [["Ti", "2a", 0.25, 0.25, 0.1505], ["Ti", "4e", 0.25, 0.0019, 0.6452], ["Sn", "2b", 0.25, 0.75, 0.1592]], "relaxed_in": "r²SCAN", "starting_structure": "a calculated one from the Open Quantum Materials Database"}, "values": {"plasma_frequency_eV": 1.89, "rms_fermi_velocity_1e5_m_per_s": 2.2, "resistivity_times_mean_free_path_1e-16_ohm_m2": 32.4, "lowest_plasma_frequency_eV": 1.48, "highest_plasma_frequency_eV": 2.11, "resistivity_times_mean_free_path_along_best_axis_1e-16_ohm_m2": 23.9, "resistivity_times_mean_free_path_along_worst_axis_1e-16_ohm_m2": 49.2}, "ground_state": {"method": "r²SCAN", "program": "dft", "energy_above_hull_meV_per_atom": 24, "magnetic_order": "antiferromagnetic"}, "notes_on_the_results": {"notes": ["The plasma frequency is 2.11 eV along c, 2.01 along a and 1.48 along b, with a root mean square of 1.89. On their own k-mesh, these sums have 0.51 states per eV and atom at the Fermi level.", "The resistivity times λ is 23.9 × 10⁻¹⁶ Ω m² along c, 32.8 along a and 49.2 along b, with a harmonic mean of 32.4.", "The remaining notes are on the crystal's structure and ground state.", "The crystal lies 24 meV per atom above another structure of this formula, one built by analogy in space group Pm-3n.", "Another structure of this formula, one from the Materials Project in space group Cmcm, lies 11 meV per atom below the crystal."]}, "run_times": {"this_property": ["r²SCAN single point with band energies, 3 runs (8 atoms, 630 k-points, spin-polarised): from 23 s (bands at 250 k-points) to 67 s (bands at 320 k-points) on 16 vCPUs, summing to 2.0 min.", "BoltzTraP2, band interpolation and Boltzmann transport, 2 runs (8 atoms, 10 bands): 4 s (250 irreducible k-points) and 8 s (100 irreducible k-points) on 4 vCPUs (Intel Xeon).", "Together these used 33 vCPU-minutes."]}}